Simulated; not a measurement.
{"formula": "BaAu2Sn2", "space_group": "I4/mmm", "property": "orbital make-up of the electronic states", "method": {"name": "r²SCAN, with Löwdin's projections of the states", "program": "our DFT code", "known_error": "In our tests on 61 crystals, our DFT code and VASP agreed within 0.05 eV on a centre and 1 point on a share nine times in ten, but another choice of orbitals often changes a share by 10 to 60% of itself, and typically moves a centre by 0.1 eV, or by 0.3 for an early metal's d and 0.7 for a metal's p."}, "notes": ["Our DFT code projects the states on free atoms' orbitals, made orthogonal by Löwdin's method, and our own script averages over energy, so counts and shares are approximate.", "A shell's centre is the mean energy of the middle 80% of its filled states, over all its element's atoms, and its marks are the means around their 10% and 90% points. Its count includes its share of the bonds, so a formally empty shell has one too.", "Energies are from the Fermi level, and states are counted down to −12 eV, or −17 for Ba 5p, Sn 5s and Sn 5p. A shell may have gaps between its marks, so its centre is a mean and needn't be a level. Weight in a distant band can pull a mark far out, and the centre too.", "Densities of states are of both spins, and are converged to about 5%, except beside narrow peaks and in dips. Those at the Fermi level are averaged over about 0.1 eV, so beside a steep edge they take in its tail.", "The rest of the states lies in shells that aren't named, such as most elements' outer s, or in no orbital, as between the atoms. Most metals' empty p shells aren't projected on, so their neighbours' counts and shares take in part of that weight.", "The empty d shell of Ba is projected on for the shares, and not for the counts.", "The d shell of Ba is wide enough to take in part of the neighbours' states, so its weight at the Fermi level can be too high.", "These states are calculated without spin–orbit coupling, which would split Au 5d, Ba 5p and Sn 5p."], "caution": "The crystal's structure or ground state is in some doubt; see the notes after the results.", "structure": {"cell": {"a": 4.906, "c": 11.14}, "sites": [["Ba", "2a", 0, 0, 0], ["Au", "4d", 0, 0.5, 0.25], ["Sn", "4e", 0, 0, 0.3679]], "relaxed_in": "r²SCAN", "starting_structure": "a calculated one from the Open Quantum Materials Database"}, "values": {"filled_shells": {"Ba 5p": {"electrons_per_atom": 6.0, "centre_eV": -13.75, "lower_mark_eV": -13.8, "upper_mark_eV": -13.5}, "Au 5d": {"electrons_per_atom": 9.7, "centre_eV": -4.71, "lower_mark_eV": -5.6, "upper_mark_eV": -3.5}, "Sn 5s": {"electrons_per_atom": 1.6, "centre_eV": -7.38, "lower_mark_eV": -9.3, "upper_mark_eV": -1.9}, "Sn 5p": {"electrons_per_atom": 3.2, "centre_eV": -2.86, "lower_mark_eV": -6.3, "upper_mark_eV": -0.5}}, "states_at_the_fermi_level_per_eV_per_atom": 0.38, "mean_states_per_eV_per_atom_in_ranges_from_the_fermi_level": {"−1.5 to 0 eV": 0.49, "−0.3 to 0 eV": 0.41, "0 to 0.3 eV": 0.38, "0 to 1.5 eV": 0.29}, "shares_at_the_fermi_level_percent": {"Sn 5p": 46, "Ba 5d": 24, "Au 5d": 10, "Sn 5s": 5, "the rest": 14}, "states_at_the_fermi_level_per_eV_per_atom_of_its_element": {"Ba 5d": 0.46, "Au 5d": 0.094, "Sn 5s": 0.048, "Sn 5p": 0.44}}, "ground_state": {"method": "r²SCAN", "program": "our DFT code", "energy_above_hull_meV_per_atom": 31, "magnetic_order": "none"}, "notes_on_the_results": {"notes": ["Within 1.5 eV of the Fermi level the density of states, per eV and atom and averaged over about 0.1 eV, is highest (0.62) at −0.80 eV. It stays above half of that from −2.58 to +0.72 eV, which reaches beyond those 1.5 eV. Within 1.5 eV of the Fermi level it is lowest (0.16) at +1.35 eV.", "The remaining notes are on the crystal's structure and ground state.", "The crystal lies 31 meV per atom above another structure of this formula, a measured one (COD 4338536) in space group P4/nmm."]}, "run_times": {"this_property": ["Our DFT code, r²SCAN single point with density of states, 2 runs (5 atoms, 8×8×8 k-mesh, 15×15×15 k-mesh for the density of states): 56 to 70 s each on 4 vCPUs (Intel Xeon).", "Of these, the runs added for the analysis of the shells (methods run: r²SCAN) used 4.7 vCPU-minutes.", "Of these, the runs added for the analysis of the Fermi level (methods run: r²SCAN) used 3.7 vCPU-minutes.", "A calculation may also rest on runs that weren't added for it."]}}